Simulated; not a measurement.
{"formula": "PtAlSn", "space_group": "F-43m", "property": "relaxed structure and formation energy", "method": {"name": "r²SCAN", "program": "dft", "known_error": "On alloys and other crystals with few anions or none in our tests, it missed measured formation enthalpies by 0.05 eV per atom and volumes by 1.5% on average. Its competing phases and elements may have used any of our builds. Put on one zero, their energies agreed within 0.13 meV per atom in nine of ten, but about one magnetic run in fifty ended in another state."}, "notes": ["A learned potential took the relaxation's first steps, and DFT finished it. No distortion of lower symmetry was looked for, except any that an order of spins or orbitals brings, so the crystal may be unstable against one.", "The values with spin–orbit coupling rest on a further run, with no atom moved. All the others leave it out.", "The hull is built from a list of measured and predicted phases of these elements, in the same method. Most of those were relaxed by a learned potential and then loosely by DFT, which in a few left the potential's cell as it was.", "In our tests the cohesive energies of 22 transition metals missed by 0.4 eV per atom on average, and a compound carries its elements' errors in proportion.", "The states at the Fermi level are averaged over about 0.1 eV.", "The formation energy is relative to fcc Pt, fcc Al and grey Sn.", "Our list of phases has no other structure of this formula, so none was compared.", "r²SCAN puts grey tin, the reference for Sn, about 0.1 eV per atom too far below white tin, the metal (against the real difference in Mehl et al., arXiv:2010.07168). So a metal's formation energy can be about 0.1 eV too high for each Sn atom, as our fit to measured intermetallics also finds, with a wide scatter. That changes its energy above the hull only where elemental Sn is a competing phase."], "values": {"formation_energy_eV_per_atom": -0.702, "energy_above_hull_meV_per_atom": 45, "cohesive_energy_eV_per_atom": 4.88, "band_gap_eV": 0.0, "states_at_fermi_level_per_eV_per_atom": 0.33, "unenhanced_sommerfeld_coefficient_mJ_per_K2_per_mol_of_atoms": 0.78, "density_g_per_cm3": 9.65, "volume_Å3_per_atom": 19.54, "magnetic_order": "none", "formation_energy_with_spin_orbit_eV_per_atom": -0.695, "band_gap_with_spin_orbit_eV": 0.0, "states_at_fermi_level_with_spin_orbit_per_eV_per_atom": 0.29, "dimensions_of_bonding": 3, "is_polar": false, "nearest_neighbours_Å": {"Pt–Al": 2.67, "Pt–Sn": 2.67}, "neighbours": {"Pt": "4 Al at 2.67 Å and 4 Sn at 2.67 Å", "Al": "4 Pt at 2.67 Å and 6 Sn at 3.08 Å", "Sn": "4 Pt at 2.67 Å and 6 Al at 3.08 Å"}, "lowest_mixture_of_other_formulas": [{"formula": "Pt2Al3", "space_group": "P-3m1", "share_of_atoms": 0.556, "formation_energy_eV_per_atom": -1.083, "structure_is_from": "the Materials Project"}, {"formula": "PtSn2", "space_group": "Fm-3m", "share_of_atoms": 0.333, "formation_energy_eV_per_atom": -0.438, "structure_is_from": "the Materials Project"}, {"formula": "Sn", "share_of_atoms": 0.111}], "energy_above_that_mixture_meV_per_atom": 45}, "structure": {"cell": {"a": 6.167}, "sites": [["Pt", "4a", 0, 0, 0], ["Al", "4c", 0.25, 0.25, 0.25], ["Sn", "4d", 0.75, 0.75, 0.75]], "relaxed_in": "r²SCAN", "before_relaxation": {"source": "a calculated one from the Alexandria database", "space_group": "F-43m", "cell": {"a": 6.219}, "sites": [["Pt", "4a", 0, 0, 0], ["Al", "4c", 0.25, 0.25, 0.25], ["Sn", "4d", 0.75, 0.75, 0.75]]}}, "notes_on_the_results": {"notes": ["No lower state came from starting with parallel spins."]}, "run_times": {"relaxation_and_ground_state": ["The learned potential PET-MAD, first guess at the structure, which DFT may not use (3 atoms): 12 s on 4 vCPUs (AMD EPYC).", "r²SCAN single point, 4 runs (3 atoms): from 4 s (8×8×8 k-mesh, light settings) to 6 s (8×8×8 k-mesh, spin-polarised, light settings) on 4 vCPUs (AMD EPYC), summing to 22 s.", "r²SCAN relaxation, 2 runs (3 atoms, 4 steps): 7 s (9×9×9 k-mesh) and 11 s (15×15×15 k-mesh) on 4 vCPUs (AMD EPYC).", "r²SCAN single point with band energies (3 atoms, 9×9×9 k-mesh, bands at 132 k-points): 8 s on 4 vCPUs (AMD EPYC).", "r²SCAN single point with density of states (3 atoms, 13×13×13 k-mesh): 8 s on 4 vCPUs (AMD EPYC).", "r²SCAN+SOC single point with density of states (3 atoms, 13×13×13 k-mesh): 17 s on 4 vCPUs (AMD EPYC).", "Together these used 5.7 vCPU-minutes."]}}